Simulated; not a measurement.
{"step": "CHCHCHC* → CHCHC* + CH*", "face": "Ru(10-11)", "about": "Part of a network of reactions for the thermal atomic layer deposition of Ru on itself. The slab was cut from the crystal at rev-vdW-DF2's lattice (a = 2.711, c = 4.276 Å), and is 6.5 Å thick, with its lowest 50% of atoms held. In rev-vdW-DF2 its surface energy is 10% above that of the lowest face that was tried, (0001). In rev-vdW-DF2's tests of this slab with Cl, CO and an adatom, a finer k-mesh than the energies' moved an energy of adsorption by up to 0.02 eV (1.0%), a wider cell (where the site was the same) by 0.008 eV (0.4%), and more held layers by 0.09 eV (4.8%), where the percentages are of those energies' mean size.", "method": "Plane-wave PAW DFT in our DFT code. rev-vdW-DF2 made the structures and vibrations, from starts that learned potentials proposed, and r²SCAN+rVV10, optB88-vdW and RPBE are single points on those structures. optB88-vdW is close kin to rev-vdW-DF2, so their agreement shows little, and RPBE has no dispersion, so it binds large fragments too weakly. A star marks what is adsorbed. Each fragment is alone in its cell on a clean face, where a film that grows is crowded and rough. Energies are electronic, with no zero-point energy unless they say so. The slab is Ru56, with its lowest 28 atoms held, in a cell of 0.93 nm² by 22.5 Å, with a dipole correction. Its k-mesh is 2×2 shifted for structures and 3×3 for energies, which are extrapolated from a Gaussian smearing of 0.2 eV. Each energy had a search for lower electronic states. rev-vdW-DF2's also tested for a magnet, and the other methods have spin only where it found one. Wavenumbers are with the slab held still, so by the reduced mass the stretch of a bond to one of its atoms is too low, by up to about half where that atom is much the lighter. Reactants and products are each at their lowest found, and apart, from runs that aren't among those timed here. Atoms count as bonded within 1.22 times the sum of their covalent radii plus 0.1 Å, and hollows of different stacking aren't told apart.", "search": "The learned potential PET-MAD began 18 scans and 40 guesses with the bonds half made, and refined the lowest, which it also tried at 24 other places. Another learned potential climbed from 32 copies of the lowest tops. DFT tried 2 of the lowest paths, and a lower one may exist. Moves between sites and conformers are taken to be faster than the step. One calculator jumped between all these structures, which is the likely cause of any warning on its trajectory's energy.", "known_errors": ["Against 15 barriers of small molecules on Ru, Rh, Ir and NiAl, derived from measurements (three are those of functionals that match molecular beams, one of them RPBE), the mean absolute error was 0.41 eV (46% of the mean size) in rev-vdW-DF2, 0.50 (55%) in r²SCAN+rVV10, 0.35 (39%) in optB88-vdW and 0.16 (18%) in RPBE. On average rev-vdW-DF2 put the 7 from the gas 0.56 eV (77%) too low, the 5 splittings on the surface 0.29 eV (31%) too low and the 3 recombinations 0.28 eV (22%) too high. In rev-vdW-DF2, 29 differences between them of over 0.2 eV (0.87 on average) were 58% off, and 86% had the right sign. So rev-vdW-DF2 missed our pass mark (0.2 eV and 25%, with differences under 50% off and 85% right in sign). RPBE met it. Trends between faces are barely tested. No measured case had a halogen, a precursor or a large ligand, or was on Mo or a silicide.", "A random 162 steps were searched again on PET-MAD alone, about three times as hard and from another seed. In rev-vdW-DF2 its top was over 0.1 eV lower (about 14% of a typical barrier) in 24, and that much higher in 11. Only 10 of the lower ones were converged saddles that lead to the products, and those were at most 0.5 eV lower.", "As a test of the program alone, VASP made r²SCAN+rVV10 single points on the same structures for 1099 steps of smaller fragments without spin. Its barriers differed from our DFT code's by a mean 0.004 eV (0.6% of their mean size), and by at most 0.03."], "outcome": "The top is a saddle that was converged on DFT's forces, with a negative curvature along its mode. DFT relaxations from its two sides gave the structures before and after it. Those could stop at 0.05 eV/Å, so either may be a shelf and no true minimum.", "top_above_the_reactants_eV": {"rev-vdW-DF2": 0.75, "r²SCAN+rVV10": 0.78, "optB88-vdW": 0.79, "RPBE": 0.77, "range": "0.04 eV, 5% of their mean size (0.04 eV without RPBE)"}, "reaction_energy_eV": {"rev-vdW-DF2": -0.5, "r²SCAN+rVV10": -0.63, "optB88-vdW": -0.41, "RPBE": -0.47, "range": "0.22 eV, 44% of their mean size (0.22 eV without RPBE)", "signs": "agree"}, "rates": {"about": "By transition-state theory, at kT/h over the highest in free energy of the top and the two sides, with no tunnelling, diffusion or count of equivalent paths. Where two fragments meet, a constant is per site, and is to be multiplied by both coverages. The adsorbate's atoms vibrate harmonically on a rigid slab, with imaginary modes and those under 50 cm⁻¹ raised to that, which understates the entropy of what is loosely bound.", "°C": [200, 300, 400], "forward": {"rev-vdW-DF2_zero_point_change_to_the_top_eV": -0.05, "rev-vdW-DF2_prefactor_over_the_top_at_300_°C_per_s": "7.3e+12", "log10_rate_constant_per_s": {"rev-vdW-DF2": [5.3, 6.7, 7.6], "r²SCAN+rVV10": [5.1, 6.5, 7.5], "optB88-vdW": [4.9, 6.4, 7.4], "RPBE": [5.2, 6.5, 7.5], "range": [0.4, 0.3, 0.2], "range_without_RPBE": [0.4, 0.3, 0.2]}}, "backward": {"rev-vdW-DF2_zero_point_change_to_the_top_eV": 0.02, "rev-vdW-DF2_prefactor_over_the_top_at_300_°C_per_s": "3.8e+12", "log10_rate_constant_per_s": {"rev-vdW-DF2": [-1.1, 1.3, 3.0], "r²SCAN+rVV10": [-2.7, 0.0, 1.9], "optB88-vdW": [-0.5, 1.8, 3.4], "RPBE": [-0.8, 1.5, 3.2], "range": [2.2, 1.8, 1.5], "range_without_RPBE": [2.2, 1.8, 1.5]}}}, "in_rev-vdW-DF2": {"apart": {"CHCHCHC*": "C to 4 Ru; C to 1 Ru (×2); C to 3 Ru", "CH*": "C to 4 Ru", "CHCHC*": "C to 4 Ru; C to 2 Ru; C to 3 Ru"}, "along_the_path": {"before": {"eV_against_the_top_on_the_structures_mesh": -0.78, "parting_C4–C6_Å": 1.43, "bonded": "C to 4 Ru; C to 1 Ru (×2); C to 3 Ru"}, "top": {"eV_against_the_top_on_the_structures_mesh": 0.0, "parting_C4–C6_Å": 1.9, "bonded": "C to 4 Ru; C to 1 Ru; C to 2 Ru; C to 3 Ru"}, "after": {"eV_against_the_top_on_the_structures_mesh": -0.58, "parting_C4–C6_Å": 2.64, "bonded": "C to 4 Ru; C to 1 Ru; C to 2 Ru; C to 3 Ru"}}, "at_the_top": {"bonds_to_the_slab_Å": {"C1–Ru(s)": [2.1, 2.12, 2.17, 2.2], "C2–Ru(s)": [2.23], "C4–Ru(s)": [2.1, 2.36], "C6–Ru(s)": [2.03, 2.09, 2.09]}, "own_bonds_Å": {"C1–C2": 1.44, "C2–H3": 1.1, "C2–C4": 1.44, "C4–H5": 1.1, "C4–C6": 1.9, "C6–H7": 1.1}, "bader_charge_e": -1.13, "bader_charges_e": {"C1": -0.56, "C2": -0.07, "H3": 0.06, "C4": -0.23, "H5": 0.06, "C6": -0.48, "H7": 0.09}, "work_function_eV": {"clean": 5.2, "with_it": 4.58}, "d_band_centre_of_the_bonded_atoms_when_clean_eV": -1.38, "largest_move_of_a_slab_atom_Å": 0.12, "wavenumbers_cm-1": "439i 208 278 329 395 408 436 478 586 628 674 772 843 911 1013 1118 1159 1292 2979 2991 3026", "structure_Å": "C1 0.00 0.00 0.85; C2 0.80 -0.67 1.85; H3 0.36 -1.28 2.65; C4 2.22 -0.54 1.75; H5 2.82 -0.99 2.55; C6 2.46 1.30 1.33; H7 2.33 1.65 2.37; Ru(s) 1.22 1.33 -0.27; Ru(s) 1.23 -1.45 -0.19; Ru(s) -1.43 1.31 0.05; Ru(s) -1.45 -1.43 0.01; Ru(s) 3.47 -0.07 0.11; Ru(s) 3.44 2.64 0.06"}}, "run_times": ["a search for a fragment's poses with the learned potential PET-MAD (63 atoms): 376 s on 16 vCPUs (AMD EPYC).", "a search for a step's saddles with the learned potential PET-MAD (63 atoms): 459 s on 16 vCPUs (AMD EPYC).", "rev-vdW-DF2 search for a saddle and its ends in our DFT code, with the learned potential PET-MAD choosing the steps (63 atoms): 319 s on 16 vCPUs (AMD EPYC).", "rev-vdW-DF2 relaxation of a slab in our DFT code (56 atoms): 27 s on 16 vCPUs (AMD EPYC).", "rev-vdW-DF2 single point on a slab in our DFT code, with a search for lower electronic states, 3 runs (56 to 63 atoms): 19 to 245 s each on 16 vCPUs (AMD EPYC).", "r²SCAN+rVV10 single point on a slab in our DFT code, with a search for lower electronic states, 2 runs (56 to 63 atoms): 134 to 431 s each on 16 vCPUs (AMD EPYC, Intel Xeon).", "optB88-vdW single point on a slab in our DFT code, with a search for lower electronic states, 2 runs (56 to 63 atoms): 45 to 47 s each on 16 vCPUs (AMD EPYC).", "RPBE single point on a slab in our DFT code, with a search for lower electronic states, 2 runs (56 to 63 atoms): 65 to 67 s each on 16 vCPUs (Intel Xeon).", "searches for saddles and their ends with a learned potential, and not DFT (63 atoms): 18 s on one shared H100.", "rev-vdW-DF2 force constants of an adsorbate by finite differences in our DFT code, 2 runs (63 atoms): 312 to 829 s each on 16 vCPUs (Intel Xeon)."]}